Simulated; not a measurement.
{"formula": "Cu0.746Rh0.254", "space_group": "Fm-3m", "property": "random alloy", "of": {"alloy": "Cu1-xRhx", "x": 0.254}, "method": {"name": "r²SCAN on a special quasirandom cell of 63 atoms, at 0 K and without the entropy of mixing", "program": "The DFT code, and icet 4.0 for the arrangement", "known_error": "In our tests on six alloys of two metals, the mixing energy missed the measured or fitted one by 17 meV per atom on average, and by 48 in Cu–Au."}, "notes": ["Neither end member was found to have moments, and the cell was calculated without spin.", "The distances are means over each shared site's 12 nearest atoms.", "The formation energy is relative to fcc Cu and fcc Rh.", "Our list of phases has no other structure of this formula, so none was compared."], "values": {"mixing_energy_meV_per_atom": 27.7, "interaction_parameter_eV_per_shared_site": 0.146, "formation_energy_eV_per_atom": 0.028, "density_g_per_cm3": 10.05, "volume_Å3_per_atom": 12.15, "volume_above_vegards_law_percent": 1.3, "mean_nearest_neighbour_distances_Å": {"Cu–Cu": 2.57, "Cu–Rh": 2.6, "Rh–Rh": 2.61}}, "structure": {"cell": {"a": 3.649}, "sites": [[{"Cu": 0.746, "Rh": 0.254}, "4a", 0, 0, 0]], "relaxed_in": "r²SCAN", "starting_structure": "one between the relaxed Cu and Rh, both begun in the structure of Cu, which is a measured one from the Crystallography Open Database"}, "ground_state": {"method": "r²SCAN", "program": "dft", "energy_above_hull_meV_per_atom": 28}, "notes_on_the_results": {"notes": ["The mixing energy takes the end members on the cell's own k-points, and would be 28.0 meV per atom with them on their usual meshes. In our tests on small cells of metals, the k-points left errors of up to 4 meV per atom in the mixing energy.", "The structure is the supercell's average, in Cu's symmetry, and the atoms lie up to 0.08 Å from its sites. A learned potential took the relaxation's first steps, and DFT finished it."]}, "run_times": {"this_property": ["r²SCAN single point, 10 runs: from 1 s (1 atom, 9×9×9 k-mesh, spin-polarised) to 25 s (1 atom, 9,450 k-points) on 4 vCPUs, summing to 92 s.", "r²SCAN single point (63 atoms, 150 k-points): 1.7 h on 16 vCPUs (Intel Xeon).", "r²SCAN relaxation, 4 runs (1 atom): from 4 s (20×20×20 k-mesh, 4 steps) to 10 s (25×25×25 k-mesh, 2 steps) on 4 vCPUs, summing to 26 s.", "r²SCAN relaxation (63 atoms, 4×4×4 k-mesh, 6 steps): 65 min on 16 vCPUs (Intel Xeon).", "r²SCAN single point with band energies, 2 runs (1 atom): 2 s (16×16×16 k-mesh, bands at 515 k-points) and 2 s (15×15×15 k-mesh, bands at 413 k-points) on 4 vCPUs.", "The learned potential PET-MAD, first guess at the structure, which DFT may not use (1 atom): 15 s on 4 vCPUs (AMD EPYC).", "The learned potential PET-MAD, relaxations of the shaken end members, with the choice of their supercell (63 atoms): 46 s on 4 vCPUs (AMD EPYC).", "icet and the learned potential PET-MAD, search for a special quasirandom structure, and its relaxation to start DFT from (63 atoms): 48 s on 4 vCPUs (AMD EPYC).", "Together these used 44 vCPU-hours.", "Its runs, timed or not, include those on its pure end members."]}}